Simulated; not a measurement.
{"formula": "Co2Mn3Sn(PO4)6", "space_group": "P1", "property": "relaxed structure and formation energy", "method": {"name": "r²SCAN+U (U = 2.3 eV on Co and 1.7 eV on Mn)", "program": "dft", "known_error": "On oxides and halides with a U in our tests, it missed measured formation enthalpies by 0.03 eV per atom and volumes by 1% on average. Its competing phases and elements may have used any of our builds. Put on one zero, their energies agreed within 0.13 meV per atom in nine of ten, but about one magnetic run in fifty ended in another state."}, "notes": ["A learned potential took the relaxation's first steps, and DFT finished it. No distortion of lower symmetry was looked for, except any that an order of spins or orbitals brings, so the crystal may be unstable against one.", "The values with spin–orbit coupling rest on a further run, with no atom moved and the spins started along c. All the others leave it out.", "The hull is built from a list of measured and predicted phases of these elements, in the same method. Most of those were relaxed by a learned potential and then loosely by DFT, which in a few left the potential's cell as it was.", "The energies of the metals with a U, and of O₂, F₂ and Cl₂, each have a shift that is fitted to measured formation enthalpies.", "A label such as Co1 counts that element's sites, in the structure's order.", "The formation energy is relative to Co's fitted energy, Mn's fitted energy, grey Sn, black P (measured enthalpies usually start from red P or else from white P, which lies higher) and O₂'s fitted energy.", "In our tests on oxides, the gap in r²SCAN with a U missed measured ones by 0.5 eV on average, and was about as often too wide as too narrow.", "r²SCAN+U can choose the wrong magnetic order, or give one to a crystal that really has none.", "With a U, an order of the d orbitals can distort a crystal far more than it really does."], "caution": "Some of these results are doubtful; see the notes after them.", "structure": {"cell": {"a": 8.391, "b": 8.396, "c": 8.548, "alpha": 90.92, "beta": 119.13, "gamma": 119.18}, "sites": [["Co", "1a", 0, 0, 0], ["Co", "1a", 0.0153, 0.5037, 0.5095], ["Mn", "1a", 0.2862, 0.3552, 0.6467], ["Mn", "1a", 0.2919, 0.8659, 0.1449], ["Mn", "1a", 0.7195, 0.1485, 0.8622], ["Sn", "1a", 0.7186, 0.6466, 0.362], ["P", "1a", 0.1968, 0.4628, 0.2438], ["P", "1a", 0.2207, 0.964, 0.4664], ["P", "1a", 0.5039, 0.7581, 0.9562], ["P", "1a", 0.506, 0.2521, 0.0488], ["P", "1a", 0.7843, 0.5401, 0.7516], ["P", "1a", 0.8034, 0.0559, 0.5568], ["O", "1a", 0.0195, 0.2606, 0.0817], ["O", "1a", 0.044, 0.7606, 0.4507], ["O", "1a", 0.1589, 0.4491, 0.4014], ["O", "1a", 0.1764, 0.1102, 0.5006], ["O", "1a", 0.1828, 0.6229, 0.1764], ["O", "1a", 0.1873, 0.9485, 0.2711], ["O", "1a", 0.3227, 0.0875, 0.0648], ["O", "1a", 0.333, 0.5944, 0.7636], ["O", "1a", 0.3781, 0.8168, 0.9918], ["O", "1a", 0.3965, 0.3268, 0.9068], ["O", "1a", 0.414, 0.4876, 0.3032], ["O", "1a", 0.443, 0.0069, 0.6284], ["O", "1a", 0.5509, 0.4839, 0.6639], ["O", "1a", 0.5904, 0.0184, 0.399], ["O", "1a", 0.6253, 0.1854, 0.0064], ["O", "1a", 0.6391, 0.7092, 0.1199], ["O", "1a", 0.6861, 0.9238, 0.9382], ["O", "1a", 0.6931, 0.4102, 0.25], ["O", "1a", 0.8172, 0.3852, 0.8237], ["O", "1a", 0.8333, 0.5542, 0.5952], ["O", "1a", 0.835, 0.0731, 0.7538], ["O", "1a", 0.835, 0.8943, 0.5336], ["O", "1a", 0.9448, 0.7382, 0.9057], ["O", "1a", 0.9907, 0.2525, 0.5787]], "relaxed_in": "r²SCAN+U (U = 2.3 eV on Co and 1.7 eV on Mn)", "before_relaxation": {"source": "a calculated one from the Alexandria database", "space_group": "R3", "cell": {"a": 8.658, "c": 20.851}, "sites": [["Co", "3a", 0, 0, 0], ["Co", "3a", 0, 0, 0.4943], ["Mn", "3a", 0, 0, 0.1402], ["Mn", "3a", 0, 0, 0.3514], ["Mn", "3a", 0, 0, 0.6385], ["Sn", "3a", 0, 0, 0.8532], ["P", "9b", 0.0043, 0.7103, 0.2452], ["P", "9b", 0.0345, 0.3671, 0.4122], ["O", "9b", 0.0012, 0.2054, 0.8079], ["O", "9b", 0.0023, 0.203, 0.6853], ["O", "9b", 0.0143, 0.1772, 0.4211], ["O", "9b", 0.0178, 0.8122, 0.3062], ["O", "9b", 0.021, 0.8342, 0.9218], ["O", "9b", 0.1398, 0.6728, 0.8502], ["O", "9b", 0.166, 0.4901, 0.7398], ["O", "9b", 0.1667, 0.6813, 0.2346]]}}, "values": {"formation_energy_eV_per_atom": -2.194, "energy_above_hull_meV_per_atom": 41, "band_gap_eV": 0.67, "gap_is_direct": false, "least_direct_gap_eV": 1.2, "density_g_per_cm3": 3.72, "volume_Å3_per_atom": 12.03, "magnetic_order": "ferrimagnetic", "kind_of_order_is_decided_in_this_method": false, "net_moment_μB_per_formula_unit": 11.0, "formation_energy_with_spin_orbit_eV_per_atom": -2.194, "band_gap_with_spin_orbit_eV": 0.67, "dimensions_of_bonding": 3, "is_polar": true, "nearest_neighbours_Å": {"P–O": 1.48, "Mn–O": 1.85, "Sn–O": 1.99, "Co–O": 2.03}, "neighbours": {"Co1": "6 O at 2.07 to 2.28 Å", "Co2": "6 O at 2.03 to 2.21 Å", "Mn1 and Mn2": "6 O at 1.86 to 2.21 Å [MnO₆ octahedron, uneven bonds, angles 78 to 100°]", "Mn3": "6 O at 1.85 to 1.94 Å [MnO₆ octahedron, angles 79 to 98°]", "Sn": "6 O at 1.99 to 2.10 Å [SnO₆ octahedron, angles 77 to 100°]", "P1, P2, P3, P4, P5 and P6": "4 O at 1.48 to 1.57 Å", "O1, O6, O7, O8, O17, O21 and O24": "1 P at 1.54 to 1.57 Å, 1 Mn at 1.91 to 1.99 Å and 1 Co at 2.14 to 2.28 Å", "O2, O18 and O20": "1 P at 1.57 Å, 1 Sn at 2.06 to 2.10 Å and 1 Co at 2.15 to 2.21 Å", "O3 and O23": "1 P at 1.52 to 1.53 Å, 1 Co at 2.03 to 2.07 Å and 1 Mn at 2.20 to 2.21 Å", "O4, O5, O9, O10, O12, O13, O14, O15 and O19": "1 P at 1.48 to 1.53 Å and 1 Mn at 1.85 to 2.03 Å (P–O–Mn 148 to 156°)", "O11, O16 and O22": "1 P at 1.53 Å and 1 Sn at 1.99 to 2.01 Å (P–O–Sn 146 to 152°)"}, "shortest_distances_of_other_pairs_Å": {"Co–Mn": 2.88, "Co–Sn": 3.02}, "lowest_mixture_of_other_formulas": [{"formula": "MnPO4", "space_group": "P2_1/c", "share_of_atoms": 0.333, "formation_energy_eV_per_atom": -2.34, "structure_is_by_analogy": true}, {"formula": "Co2P2O7", "space_group": "P2_1/c", "share_of_atoms": 0.306, "formation_energy_eV_per_atom": -2.133, "structure_is_from": "the Materials Project"}, {"formula": "SnP2O7", "space_group": "P-1", "share_of_atoms": 0.278, "formation_energy_eV_per_atom": -2.341, "structure_is_from": "the Materials Project"}, {"formula": "MnO2", "space_group": "P4_2/mnm", "share_of_atoms": 0.083, "formation_energy_eV_per_atom": -1.836, "structure_is_from": "the Materials Project"}], "energy_above_that_mixture_meV_per_atom": 41}, "notes_on_the_results": {"notes": ["The crystal's relaxation began in space group R3 with 36 atoms in the primitive cell, and didn't keep that symmetry.", "Through its 6 O, Co1 shares faces with 2 Mn, and corners with 6 P. Through its 6 O, Co2 shares faces with 1 Mn and 1 Sn, and corners with 6 P. Through its 6 O, each Mn shares a face with 1 Co, and corners with 6 P. Through its 6 O, Sn shares a face with 1 Co, and corners with 6 P. Through its 4 O, each P shares corners with 2 Co, 3 Mn and 1 Sn.", "No other structure of this formula was found to lie lower.", "The magnetic order is undecided, since the lowest states are too close to rank with confidence.", "Occupations of the d shells' natural orbitals, out of 1 for each spin, with U = 2.3 eV on Co and 1.7 eV on Mn: Co2, majority 1.00 × 4, 0.99 and minority 1.00, 0.99, 0.10, 0.08, 0.03; Co1, majority 1.00 × 3, 0.99 × 2 and minority 1.00, 0.99, 0.09, 0.08, 0.03; Mn1, majority 0.99 × 3, 0.98, 0.39 and minority 0.22, 0.14, 0.09, 0.07, 0.06; Mn3, majority 0.99 × 3, 0.44 × 2 and minority 0.30, 0.29, 0.16, 0.15, 0.12. Other sites are left out.", "The electrons with a U may settle in several states, and this is the lowest that a search found in this cell. The orbitals with a U have less symmetry than the starting structure, and the atoms were free to follow.", "The band gap runs from the top of the valence bands at the zone-boundary point k = (−0.5, 0.5, 0.5) in the majority spin to the bottom of the conduction bands at the zone-boundary point k = (0.5, 0, 0) in the other. The least direct gap within one spin lies at the zone-boundary point k = (−0.5, 0.5, 0.5). Here k is in the reciprocal axes of the conventional cell."]}, "run_times": {"relaxation_and_ground_state": ["The learned potential PET-OMat, first guess at the structure, which DFT may not use (36 atoms): 11 s on 4 vCPUs (Intel Xeon).", "r²SCAN+U single point, 3 runs (36 atoms, 3×3×3 k-mesh, spin-polarised): 52 s to 8.2 min each on 16 vCPUs (AMD EPYC), summing to 16 min.", "r²SCAN+U search for the lowest filling of the orbitals, 3 runs (36 atoms, spin-polarised, light settings): from 6.5 min (8 k-points) to 24 min (9 k-points) on 4 vCPUs (AMD EPYC), summing to 38 min.", "r²SCAN+U single point, 57 runs (spin-polarised): from 22 s (36 atoms, 3×3×3 k-mesh, light settings) to 6.3 min (36 atoms, 192 k-points) on 16 vCPUs (AMD EPYC), summing to 91 min.", "r²SCAN+U relaxation, 3 runs (36 atoms, spin-polarised): from 2.8 min (48 k-points, 8 steps) to 12 min (48 k-points, 18 steps) on 16 vCPUs (AMD EPYC), summing to 22 min.", "r²SCAN+U single point with band energies, 4 runs (36 atoms, spin-polarised): from 36 s (3×3×3 k-mesh, bands at 17 k-points) to 4.5 min (90 k-points, bands at 230 k-points) on 16 vCPUs (AMD EPYC), summing to 9.0 min.", "r²SCAN+U+SOC single point with band energies (36 atoms, 3×3×3 k-mesh, bands at 17 k-points): 2.8 min on 16 vCPUs (AMD EPYC).", "Together these used 40 vCPU-hours."]}}